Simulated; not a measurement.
{"formula": "AcAgMgTe3", "space_group": "P2_1/m", "property": "Bader charges", "method": {"name": "r²SCAN+rVV10, with Bader's analysis of the density", "program": "our DFT code", "known_error": "In our tests on over 100 crystals, our DFT code's and VASP's mean charges of an element differed by 0.01 e in the median, and by about 0.3 e at most, in perchlorates, where our DFT code's match a calculation with all the electrons."}, "notes": ["Sites are numbered by element in the order of the structure's list, and are given only where an element's atoms differ by 0.05 e or more.", "A Bader charge is not an oxidation state: in a salt it's usually smaller, and in an alloy it also counts how the atoms share the space.", "Our own script averages the atoms' charges, and gives any maximum of the density on a bond between two like atoms of a non-metal or metalloid to those atoms.", "The values leave out spin–orbit coupling.", "The remaining notes are on the crystal's structure and ground state.", "r²SCAN+rVV10 puts Cu's and Ag's filled d levels too high, so such a compound's gap is typically 0.6 to 1.1 eV too narrow, and can close.", "With spin–orbit coupling a gap in r²SCAN+rVV10 is usually too narrow, so it needn't be nearer the real one than the gap without."], "structure": {"cell": {"a": 8.618, "b": 4.428, "c": 9.733, "beta": 103.75}, "sites": [["Ag", "2e", 0.0783, 0.25, 0.0775], ["Mg", "2e", 0.6651, 0.25, 0.6538], ["Ac", "2e", 0.1947, 0.25, 0.7486], ["Te", "2e", 0.1007, 0.25, 0.3714], ["Te", "2e", 0.5659, 0.25, 0.3493], ["Te", "2e", 0.7313, 0.25, 0.9738]], "relaxed_in": "r²SCAN+rVV10", "starting_structure": "a calculated one from the Alexandria database"}, "values": {"mean_charges_e": {"Ag": 0.03, "Mg": 1.65, "Ac": 1.89, "Te": -1.19}, "charges_of_unlike_sites_e": {"Te1": -1.25, "Te2": -1.44, "Te3": -0.88}, "mean_basin_volumes_Å3": {"Ag": 20.3, "Mg": 6.9, "Ac": 26.7, "Te": 42.1}}, "ground_state": {"method": "r²SCAN+rVV10", "program": "our DFT code", "energy_above_hull_meV_per_atom": 35, "magnetic_order": "none"}, "run_times": {"this_property": ["Our DFT code, r²SCAN+rVV10 single point with Bader charges (12 atoms, 100 k-points): 26 s on 16 vCPUs (Intel Xeon)."]}}